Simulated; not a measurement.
{"formula": "Hf6FeAl2", "space_group": "P-62m", "property": "magnetic moments under pressure", "method": {"name": "r²SCAN, from cells of slightly less and more volume with the shape and atoms relaxed, at 0 K", "program": "dft", "known_error": "In our tests of r²SCAN on three strongly magnetic metals, the net moment's fall with pressure was within 12% of the measured one in two of them, but three times too small in YFe₂, and in 29 crystals whose d ln m/d ln V was 1 or more, another meta-GGA found no magnetic order in half, and typically differed by a factor of two in the rest."}, "notes": ["The values leave out spin–orbit coupling.", "The remaining notes are on the crystal's structure and ground state.", "r²SCAN puts the magnetic metals Cr, Fe and Co too low in energy beside many of their compounds, so one that has been made can seem unstable, most of all where that element is among its competing phases.", "r²SCAN can give a metal moments that are too large, or that the real one lacks, and can choose the wrong order."], "structure": {"cell": {"a": 7.852, "c": 3.283}, "sites": [["Hf", "3f", 0.3933, 0, 0], ["Hf", "3g", 0.7482, 0, 0.5], ["Fe", "1a", 0, 0, 0], ["Al", "2d", "1/3", "2/3", 0.5]], "relaxed_in": "r²SCAN", "starting_structure": "a calculated one from the Materials Project"}, "values": {"log_moment_slope_with_log_volume": 4.35, "hydrostatic_bulk_modulus_GPa": 116}, "ground_state": {"method": "r²SCAN", "program": "dft", "energy_above_hull_meV_per_atom": 13, "magnetic_order": "antiferromagnetic"}, "notes_on_the_results": {"notes": ["With 2% less and more volume (steps of 0.02 in ln V), and the shape and atoms relaxed, in the same magnetic order, the pressure changes by +2.41 and −2.24 GPa, which is a bulk modulus of 116 GPa. Each 1% of volume changes a by 0.30% and c by 0.40%.", "The integral of the spin density's size, which is 0.25 μB per atom, changes by −8.88% when squeezed and by +8.51% when stretched, so d ln m/d ln V is 4.35."]}, "run_times": {"this_property": ["r²SCAN relaxation in a fixed cell, 6 runs (18 atoms, 270 k-points, spin-polarised): from 77 s (2 steps) to 4.0 min (4 steps) on 16 vCPUs, summing to 16 min."]}}